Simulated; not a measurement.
{"series": "Pt through monolayer 1H-MoS₂ with one S vacancy in the upper face, under biaxial tension", "what_changes": "the strain", "about": "These values are gathered from the members' own records, and the series may have further members that aren't given here. A pair of members is compared in the methods that have both. The methods disagree on it if two put it in opposite orders, each by more than any stated margin, and it's otherwise too close to tell if one is within that margin. Signs are counted likewise. A percentage is null where the mean size is within the margin. Agreement between methods doesn't show that they're right.", "quantities": [{"quantity": "the barrier for one neutral atom to pass through, from where it lands on the upper face (0 where it falls into the opening; a low one can hide a deep trap, as it leaves out the energy to get away), in eV", "methods_and_checks": ["Plane-wave PAW DFT in our DFT code, on a neutral, free-standing sheet. r²SCAN+rVV10 (in TaS₂ and NbS₂, rev-vdW-DF2) relaxed the minima and paths, which the learned potential PET-MAD-S 1.6 proposed, and the other functionals are single points at its structures. The barriers are unchecked, as we found no measured one for a metal's passage through a known opening. Against related measurements, mostly on supported sheets or bulk crystals, r²SCAN+rVV10 missed two of our marks. Taking a top under the free atom's energy plus 0.3 eV as passable, it gave 4 of 5 reported outcomes (3 of them inferred with DFT's help), but not the only one that was blocked, Au at bilayer silica. For K on graphene it gave a binding 46% (0.46 eV) stronger, and a height just over 7% lower, than those on graphite, against marks of 25% and 7%. It met our marks on 6 bond lengths in graphene's holes (1.2% off on average; 4 are EXAFS fits of N-doped carbon powders) and on adatoms' sites and magnetism (5 of 6 right, but not Co's site). The search can miss a lower path or minimum. A second one, with other random starts and twice the effort, moved 5 of 58 random cases' barriers by over 0.1 eV: one down by 0.4 eV (53%), and four up by 8 to 14%. Another learned potential led DFT to a barrier over 0.1 eV lower in 2 of 27 (by 4 to 5%), and to such a deeper minimum in 1 of 28 (by 7% of its binding). Cells about twice as large moved 10 barriers by 0.05 eV on average (1.5% of their mean, but 45% of the smallest), and their binding energies by up to 7%, though the cases that depend most on the k-mesh weren't among them. In 4 cases VASP, on the same structures, differed by up to 0.02 eV in the barrier (at most 8%) and up to 0.13 eV in the binding energy (29% of that one)."], "members": [{"member": "0%", "note": "In r²SCAN+rVV10 the cell's moment is 0 μB at the upper landing and 2 at the top, so the barrier assumes that the spin changes freely on the way.", "r²SCAN+rVV10": 5.72, "HSE06+rVV10": 5.45, "rev-vdW-DF2": 5.76, "RPBE": 5.88}, {"member": "2%", "r²SCAN+rVV10": 4.58, "HSE06+rVV10": 4.35, "rev-vdW-DF2": 4.61, "RPBE": 4.66}, {"member": "4%", "r²SCAN+rVV10": 3.79, "HSE06+rVV10": 3.59, "rev-vdW-DF2": 3.77, "RPBE": 3.69}, {"member": "6%", "note": "A negative barrier means that those single points put the top's structure under the landing's, so that they show no barrier at that structure. In r²SCAN+rVV10 the opening holds the atom 2.7 eV more tightly than the perfect sheet does, so getting away costs more than passing.", "r²SCAN+rVV10": 1.97, "HSE06+rVV10": 1.04, "rev-vdW-DF2": 2.33, "RPBE": 2.5}], "agreement": {"margin": 0.1, "all methods": {"on_each_member's_sign": {"agree": 4, "disagree": 0}, "on_each_pair's_order": {"agree": 6, "disagree": 0}}, "HSE06+rVV10 against r²SCAN+rVV10": {"on_each_member's_sign": {"agree": 4, "disagree": 0}, "on_each_pair's_order": {"agree": 6, "disagree": 0}, "mean_difference": -0.408, "mean_absolute_difference_as_percent_of_the_mean_size": 10.1, "mean_absolute_difference_in_changes_between_members_as_percent_of_their_mean_size": 18.5}, "rev-vdW-DF2 against r²SCAN+rVV10": {"on_each_member's_sign": {"agree": 4, "disagree": 0}, "on_each_pair's_order": {"agree": 6, "disagree": 0}, "mean_difference": 0.103, "mean_absolute_difference_as_percent_of_the_mean_size": 2.8, "mean_absolute_difference_in_changes_between_members_as_percent_of_their_mean_size": 9.6}, "RPBE against r²SCAN+rVV10": {"on_each_member's_sign": {"agree": 4, "disagree": 0}, "on_each_pair's_order": {"agree": 6, "disagree": 0}, "mean_difference": 0.168, "mean_absolute_difference_as_percent_of_the_mean_size": 5.4, "mean_absolute_difference_in_changes_between_members_as_percent_of_their_mean_size": 16.4}}}, {"quantity": "the atom's binding energy in the deepest minimum that was found at the opening with the sheet's atoms in their places, from the free atom (positive where it binds), in eV", "methods_and_checks": ["Plane-wave PAW DFT in our DFT code, on a neutral, free-standing sheet. r²SCAN+rVV10 (in TaS₂ and NbS₂, rev-vdW-DF2) relaxed the minima and paths, which the learned potential PET-MAD-S 1.6 proposed, and the other functionals are single points at its structures. The barriers are unchecked, as we found no measured one for a metal's passage through a known opening. Against related measurements, mostly on supported sheets or bulk crystals, r²SCAN+rVV10 missed two of our marks. Taking a top under the free atom's energy plus 0.3 eV as passable, it gave 4 of 5 reported outcomes (3 of them inferred with DFT's help), but not the only one that was blocked, Au at bilayer silica. For K on graphene it gave a binding 46% (0.46 eV) stronger, and a height just over 7% lower, than those on graphite, against marks of 25% and 7%. It met our marks on 6 bond lengths in graphene's holes (1.2% off on average; 4 are EXAFS fits of N-doped carbon powders) and on adatoms' sites and magnetism (5 of 6 right, but not Co's site). The search can miss a lower path or minimum. A second one, with other random starts and twice the effort, moved 5 of 58 random cases' barriers by over 0.1 eV: one down by 0.4 eV (53%), and four up by 8 to 14%. Another learned potential led DFT to a barrier over 0.1 eV lower in 2 of 27 (by 4 to 5%), and to such a deeper minimum in 1 of 28 (by 7% of its binding). Cells about twice as large moved 10 barriers by 0.05 eV on average (1.5% of their mean, but 45% of the smallest), and their binding energies by up to 7%, though the cases that depend most on the k-mesh weren't among them. In 4 cases VASP, on the same structures, differed by up to 0.02 eV in the barrier (at most 8%) and up to 0.13 eV in the binding energy (29% of that one)."], "members": [{"member": "0%", "r²SCAN+rVV10": 5.8, "HSE06+rVV10": 5.66, "rev-vdW-DF2": 5.68, "RPBE": 4.52}, {"member": "2%", "r²SCAN+rVV10": 6.05, "HSE06+rVV10": 5.9, "rev-vdW-DF2": 5.91, "RPBE": 4.77}, {"member": "4%", "r²SCAN+rVV10": 6.26, "HSE06+rVV10": 6.09, "rev-vdW-DF2": 6.11, "RPBE": 4.99}, {"member": "6%", "r²SCAN+rVV10": 6.24, "HSE06+rVV10": 5.64, "rev-vdW-DF2": 6.5, "RPBE": 5.41}], "agreement": {"margin": 0.1, "all methods": {"on_each_member's_sign": {"agree": 4, "disagree": 0}, "on_each_pair's_order": {"agree": 3, "disagree": 2, "too_close_to_tell": 1}}, "HSE06+rVV10 against r²SCAN+rVV10": {"on_each_member's_sign": {"agree": 4, "disagree": 0}, "on_each_pair's_order": {"agree": 3, "disagree": 1, "too_close_to_tell": 2}, "mean_difference": -0.265, "mean_absolute_difference_as_percent_of_the_mean_size": 4.4, "mean_absolute_difference_in_changes_between_members_as_percent_of_their_mean_size": 89.2}, "rev-vdW-DF2 against r²SCAN+rVV10": {"on_each_member's_sign": {"agree": 4, "disagree": 0}, "on_each_pair's_order": {"agree": 5, "disagree": 0, "too_close_to_tell": 1}, "mean_difference": -0.0375, "mean_absolute_difference_as_percent_of_the_mean_size": 2.8, "mean_absolute_difference_in_changes_between_members_as_percent_of_their_mean_size": 79.6}, "RPBE against r²SCAN+rVV10": {"on_each_member's_sign": {"agree": 4, "disagree": 0}, "on_each_pair's_order": {"agree": 5, "disagree": 0, "too_close_to_tell": 1}, "mean_difference": -1.17, "mean_absolute_difference_as_percent_of_the_mean_size": 19.1, "mean_absolute_difference_in_changes_between_members_as_percent_of_their_mean_size": 86.6}}}]}